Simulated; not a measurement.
{"formula": "Li4AsF", "space_group": "Cmc2_1", "property": "electric field gradients and quadrupole couplings", "method": {"name": "r²SCAN", "program": "dft", "known_error": "In our tests on 74 crystals, 83 quadrupole couplings of various elements lay typically 10% from the measured ones, and within 25% four times in five, though small ones can be far off."}, "notes": ["The gradients are for atoms at rest. Vzz is the tensor's principal value of largest size. A coupling is the size of eQVzz/h, for the isotope's tabulated quadrupole moment Q (Stone, IAEA, INDC(NDS)-0833, 2021). A site's number counts its element's sites in the structure's order.", "The remaining notes are on the crystal's structure and ground state.", "The gap in r²SCAN is typically 20 to 30% too narrow, by our tests."], "caution": "Some of these results are doubtful; see the notes after them.", "structure": {"cell": {"a": 4.317, "b": 13.505, "c": 5.404}, "sites": [["Li", "4a", 0, 0.0322, 0], ["Li", "4a", 0, 0.1779, 0.4019], ["Li", "4a", 0, 0.2017, 0.8941], ["Li", "4a", 0, 0.4272, 0.1644], ["As", "4a", 0, 0.3638, 0.6492], ["F", "4a", 0, 0.0864, 0.6712]], "relaxed_in": "r²SCAN", "starting_structure": "a calculated one from the Alexandria database"}, "values": {"sites": {"Li1": {"Vzz_1e21_V_per_m2": 0.071, "asymmetry": 0.26, "isotope": "7Li", "quadrupole_coupling_size_MHz": 0.068, "highest_NQR_line_MHz": 0.035}, "Li2": {"Vzz_1e21_V_per_m2": 0.068, "asymmetry": 0.79, "isotope": "7Li", "quadrupole_coupling_size_MHz": 0.066, "highest_NQR_line_MHz": 0.036}, "Li3": {"Vzz_1e21_V_per_m2": 0.114, "asymmetry": 0.51, "isotope": "7Li", "quadrupole_coupling_size_MHz": 0.11, "highest_NQR_line_MHz": 0.057}, "Li4": {"Vzz_1e21_V_per_m2": -0.109, "asymmetry": 0.81, "isotope": "7Li", "quadrupole_coupling_size_MHz": 0.106, "highest_NQR_line_MHz": 0.058}, "As": {"Vzz_1e21_V_per_m2": 4.08, "asymmetry": 0.36, "Vzz_axis": "towards a neighbouring Li", "isotope": "75As", "quadrupole_coupling_size_MHz": 30.7, "highest_NQR_line_MHz": 15.7}, "F": {"Vzz_1e21_V_per_m2": 0.56, "asymmetry": 0.62}}}, "ground_state": {"method": "r²SCAN", "program": "dft", "energy_above_hull_meV_per_atom": 55, "magnetic_order": "none"}, "notes_on_the_results": {"notes": ["By Löwdin's projections, As's p orbital along the axis of Vzz holds 1.64 electrons, and the two across it 1.67 each on average. These counts move charge from anions to cations, so they compare only between sites with like neighbours, and to about 0.03 electron. In our tests an imbalance of under 0.2 electron followed the gradient poorly.", "Where the asymmetry is near 1, Vzz's sign and axis say little."]}, "run_times": {"this_property": ["r²SCAN single point with electric field gradients (12 atoms, 240 k-points): 10 s on 4 vCPUs (Intel Xeon).", "r²SCAN single point (12 atoms, 240 k-points): 12 s on 4 vCPUs (Intel Xeon).", "Together these used 88 vCPU-seconds."]}}